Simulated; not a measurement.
{"formula": "Hf2Au", "space_group": "I4/mmm", "property": "relaxed structure and formation energy", "method": {"name": "r²SCAN", "program": "our DFT code", "known_error": "On alloys and other crystals with few anions or none in our tests, it missed measured formation enthalpies by 0.05 eV per atom and volumes by 1.5% on average."}, "notes": ["A learned potential took the relaxation's first steps, and DFT finished it. No distortion of lower symmetry was looked for, except any that an order of spins or orbitals brings, so the crystal may be unstable against one.", "The values with spin–orbit coupling rest on a further run, with no atom moved. All the others leave it out. In our tests on six compounds, our DFT code and VASP differed by 0.01 eV per atom on average in the coupling's effect on the formation energy.", "The hull is built from a list of measured and predicted phases of these elements, in the same method. Most of those were relaxed by a learned potential and then loosely by DFT, which in a few left the potential's cell as it was.", "In our tests the cohesive energies of 22 transition metals missed by 0.4 eV per atom on average, and a compound carries its elements' errors in proportion.", "The states at the Fermi level are averaged over about 0.1 eV.", "The formation energy is relative to hcp Hf and fcc Au.", "Our list of phases has no other structure of this formula, so none was compared."], "values": {"formation_energy_eV_per_atom": -0.461, "energy_above_hull_meV_per_atom": 0, "cohesive_energy_eV_per_atom": 5.84, "band_gap_eV": 0.0, "states_at_fermi_level_per_eV_per_atom": 0.28, "unenhanced_sommerfeld_coefficient_mJ_per_K2_per_mol_of_atoms": 0.67, "density_g_per_cm3": 15.11, "volume_Å3_per_atom": 20.29, "magnetic_order": "none", "formation_energy_with_spin_orbit_eV_per_atom": -0.478, "band_gap_with_spin_orbit_eV": 0.0, "states_at_fermi_level_with_spin_orbit_per_eV_per_atom": 0.28, "dimensions_of_bonding": 3, "is_polar": false, "nearest_neighbours_Å": {"Hf–Au": 2.97}, "neighbours": {"Hf": "4 Au at 2.97 Å and 9 Hf (4 at 3.07, 4 at 3.23 and 1 at 3.78 Å)", "Au": "8 Hf at 2.97 Å and 4 Au at 3.23 Å [cuboctahedron]"}, "lowest_mixture_of_other_formulas": [{"formula": "Hf5Au3", "space_group": "P4/mmm", "share_of_atoms": 0.889, "formation_energy_eV_per_atom": -0.443, "structure_is_from": "Alexandria"}, {"formula": "Hf", "share_of_atoms": 0.111}], "energy_above_that_mixture_meV_per_atom": -67}, "measured": ["Measured at an unlisted temperature: a = 3.231 Å and c = 11.606 Å (Transactions of the Metallurgical Society of AIME 224, 195, 1962; COD 1510176). The relaxed volume is 0.5% larger. In the measured cell, the relaxed fractional coordinates put every atom within 0.03 Å of its measured place.", "Measured: volume 20.19 Å³/atom (diffraction)."], "structure": {"cell": {"a": 3.228, "c": 11.683}, "sites": [["Hf", "4e", 0, 0, 0.338], ["Au", "2a", 0, 0, 0]], "relaxed_in": "r²SCAN", "before_relaxation": {"source": "a measured one from the Crystallography Open Database", "space_group": "I4/mmm", "cell": {"a": 3.231, "c": 11.606}, "sites": [["Hf", "4e", 0, 0, 0.34], ["Au", "2a", 0, 0, 0]]}}, "notes_on_the_results": {"notes": ["The relaxed crystal is itself among the listed phases, one from the Materials Project, and the Materials Project or the COD lists a sample in its space group.", "No lower state came from starting with parallel spins."]}, "run_times": {"relaxation_and_ground_state": ["Our DFT code, r²SCAN single point, 4 runs (3 atoms): from 2 s (512 k-points, light settings) to 14 s (512 k-points, spin-polarised, light settings) on 4 vCPUs, summing to 28 s.", "Our DFT code, r²SCAN relaxation, 2 runs (3 atoms, 5 steps): 18 s (800 k-points) and 61 s (3,456 k-points) on 4 vCPUs (Intel Xeon 6975P-C).", "Our DFT code, r²SCAN single point with band energies (3 atoms, 800 k-points, bands at 278 k-points): 16 s on 4 vCPUs (Intel Xeon Platinum 8488C).", "Our DFT code, r²SCAN single point with density of states (3 atoms, 3,087 k-points): 13 s on 4 vCPUs (Intel Xeon 6975P-C).", "Our DFT code, r²SCAN+SOC single point with density of states (3 atoms, 3,087 k-points): 2.8 min on 4 vCPUs (Intel Xeon 6975P-C).", "Together these used 20 vCPU-minutes."]}}